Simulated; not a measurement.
{"material": "amorphous Zr₀.₇La₀.₃O₁.₈₅ on InAlAs₂", "family": "amorphous insulators on silicon, germanium and other cubic channels", "design": {"channel": "InAlAs2", "host": "Zr", "guest": "La", "share": 0.3, "nitrogen": 0}, "what": "one cell of amorphous Zr₀.₇La₀.₃O₁.₈₅", "formula": "La10Zr24O63", "method": "Quenched from the melt with the learned potential PET-MAD, which also gave the vibrations, and relaxed with its cell in r²SCAN (our DFT code). The gap with vibrations is from one snapshot, so its difference from the gap at rest is noisy. A gap is at Γ. It passes over one filled level for every 20 anions, and up to as many empty ones that are spread over fewer than ten atoms. The optical permittivity is from r²SCAN in VASP.", "check_against_measurements": {"summary": "This method failed its check, against internal photoemission from one group on 12 channels and photoemission from seven groups on silicon. Between channels, a change in the insulator's conduction edge over the channel's valence edge was 0.68 eV off (root mean square), where 0.5 was allowed and predicting no change gives 0.70. A change of insulator was 0.69 eV off for electrons, against 0.64, and 0.87 for holes, against 0.92. Without silica, both were about twice as far off as predicting no change. Against internal photoemission, the conduction edges of insulators other than silica lay 0.5 eV too low on silicon, on average, and 0.5 eV too high on germanium. Barriers for holes were 0.7 eV too high on average, and Al₂O₃'s and HfO₂'s on silicon 0.9 to 2.3 eV too high. Nine of the alloy channels weren't compared, SiGe among them. The channel's gap, which the barrier for electrons subtracts, is unchecked, as are the density, the permittivity and the bonds.", "properties": {}}, "caveats": ["By our own rule, a cell is partly crystallised if its cations' strongest Bragg peak is over half a perfect crystal's. Glassy ones have 0.15 to 0.4 of it, and some lie between.", "The hybrid's gaps of these glasses can miss those of real films by about 2 eV either way. Silica's is 9.9 eV against a measured 8.9 (Afanas'ev and Stesmans, 2000)."], "quench_ps": 14.1, "partly_crystallised": false, "density_g_cm3": 5.371, "optical_permittivity_zz": 4.262, "gap_ev": {"r2scan": 4.23, "hse06": 5.256, "dielectric_dependent_pbe0": 5.874, "dielectric_dependent_pbe0_with_vibrations": 5.694}, "cations": {"La": {"anions_around": 7.1, "median_bond_angstrom": 2.479}, "Zr": {"anions_around": 6.167, "median_bond_angstrom": 2.112}}, "largest_force_left_ev_angstrom": 0.032, "structure_from_learned_potential": {"lattice_angstrom": [[11.238, 0.0, 0.0], [0.0, 11.238, 0.0], [0.0, 0.0, 11.238]], "sites_fractional": [["O", 0.5106, 0.8417, 0.3127], ["La", 0.1816, 0.8336, 0.7617], ["O", 0.452, 0.6033, 0.8767], ["O", 0.7159, 0.4892, 0.8847], ["Zr", 0.9477, 0.0803, 0.6969], ["O", 0.8163, 0.2696, 0.0632], ["O", 0.5249, 0.0926, 0.8128], ["Zr", 0.6769, 0.1399, 0.3495], ["O", 0.8496, 0.1649, 0.5651], ["O", 0.7666, 0.8455, 0.0995], ["O", 0.3956, 0.1326, 0.0085], ["O", 0.3051, 0.3541, 0.3041], ["O", 0.972, 0.7184, 0.1752], ["O", 0.8572, 0.4973, 0.1713], ["La", 0.3223, 0.7904, 0.1999], ["Zr", 0.4124, 0.2382, 0.8325], ["O", 0.3173, 0.9289, 0.8749], ["O", 0.2571, 0.282, 0.5139], ["Zr", 0.2451, 0.1375, 0.6231], ["O", 0.1293, 0.1697, 0.1893], ["O", 0.6094, 0.5433, 0.0991], ["O", 0.5797, 0.0319, 0.4797], ["Zr", 0.1416, 0.4265, 0.5239], ["Zr", 0.2079, 0.1975, 0.3453], ["Zr", 0.3764, 0.4812, 0.2192], ["O", 0.613, 0.854, 0.8517], ["O", 0.2484, 0.5958, 0.1321], ["O", 0.4756, 0.8622, 0.0808], ["O", 0.8363, 0.7084, 0.6857], ["O", 0.6325, 0.0424, 0.0297], ["O", 0.4628, 0.403, 0.765], ["O", 0.167, 0.8297, 0.0418], ["Zr", 0.6939, 0.4526, 0.2461], ["La", 0.7887, 0.6433, 0.0498], ["O", 0.4169, 0.2022, 0.6506], ["O", 0.0552, 0.3184, 0.3923], ["Zr", 0.1154, 0.3071, 0.8395], ["O", 0.9611, 0.4483, 0.5606], ["O", 0.1284, 0.0888, 0.4766], ["Zr", 0.3095, 0.5291, 0.7741], ["Zr", 0.6172, 0.9181, 0.1828], ["O", 0.0731, 0.2118, 0.6833], ["O", 0.0006, 0.9355, 0.6064], ["O", 0.4482, 0.7775, 0.5254], ["O", 0.3819, 0.6368, 0.3367], ["Zr", 0.8884, 0.3055, 0.463], ["Zr", 0.4242, 0.9471, 0.4514], ["O", 0.0702, 0.9416, 0.2792], ["O", 0.6511, 0.2593, 0.4825], ["O", 0.9488, 0.3944, 0.8534], ["Zr", 0.7925, 0.3188, 0.9029], ["La", 0.5578, 0.7106, 0.7014], ["Zr", 0.5406, 0.2007, 0.0916], ["O", 0.264, 0.8385, 0.3927], ["O", 0.8118, 0.1647, 0.8122], ["Zr", 0.4853, 0.9564, 0.9225], ["O", 0.1721, 0.6305, 0.865], ["La", 0.9695, 0.5717, 0.7503], ["Zr", 0.1045, 0.9085, 0.4525], ["O", 0.448, 0.3756, 0.0859], ["La", 0.6466, 0.1237, 0.6517], ["O", 0.7118, 0.6475, 0.2965], ["Zr", 0.9529, 0.1908, 0.1492], ["La", 0.4718, 0.38, 0.5196], ["O", 0.5479, 0.0777, 0.2358], ["Zr", 0.5437, 0.4709, 0.9479], ["La", 0.1757, 0.0488, 0.9999], ["O", 0.8542, 0.2006, 0.3082], ["La", 0.8004, 0.9627, 0.9199], ["Zr", 0.8297, 0.8354, 0.5729], ["Zr", 0.2874, 0.6805, 0.5083], ["O", 0.3104, 0.5069, 0.5777], ["O", 0.0173, 0.9912, 0.8444], ["O", 0.953, 0.6769, 0.9322], ["O", 0.6355, 0.2799, 0.2291], ["Zr", 0.5683, 0.6709, 0.4037], ["O", 0.1432, 0.4488, 0.7122], ["O", 0.5594, 0.5655, 0.5523], ["Zr", 0.1055, 0.672, 0.0324], ["O", 0.5313, 0.479, 0.3292], ["O", 0.757, 0.9725, 0.3001], ["O", 0.5959, 0.2852, 0.932], ["O", 0.1375, 0.7568, 0.5714], ["La", 0.9379, 0.593, 0.3491], ["O", 0.9313, 0.8104, 0.4118], ["O", 0.2739, 0.3758, 0.89], ["O", 0.2446, 0.16, 0.8109], ["O", 0.6757, 0.7786, 0.5156], ["O", 0.7857, 0.9654, 0.6929], ["O", 0.0511, 0.218, 0.9807], ["O", 0.2979, 0.9686, 0.5973], ["Zr", 0.9108, 0.8854, 0.2325], ["O", 0.3382, 0.077, 0.3595], ["O", 0.7948, 0.4402, 0.3941], ["O", 0.3316, 0.6964, 0.6966], ["O", 0.9274, 0.0256, 0.1011], ["O", 0.1432, 0.5706, 0.4217]]}, "structure_after_r2scan": {"lattice_angstrom": [[10.704, 0.226, 0.11], [0.226, 11.545, -0.004], [0.11, -0.004, 11.48]], "sites_fractional": [["O", 0.5278, 0.8351, 0.31], ["La", 0.1637, 0.8259, 0.7324], ["O", 0.4462, 0.5983, 0.8768], ["O", 0.7129, 0.4745, 0.8866], ["Zr", 0.9516, 0.0815, 0.6929], ["O", 0.8004, 0.2823, 0.0823], ["O", 0.5271, 0.0838, 0.8112], ["Zr", 0.668, 0.1368, 0.3447], ["O", 0.8513, 0.1633, 0.568], ["O", 0.7708, 0.8466, 0.0932], ["O", 0.3808, 0.1205, 0.0059], ["O", 0.3222, 0.37, 0.3157], ["O", 0.9768, 0.7117, 0.1799], ["O", 0.8633, 0.4916, 0.1754], ["La", 0.3163, 0.7932, 0.1993], ["Zr", 0.4148, 0.2359, 0.8311], ["O", 0.3121, 0.9149, 0.8616], ["O", 0.2448, 0.2998, 0.526], ["Zr", 0.2628, 0.1419, 0.61], ["O", 0.1255, 0.1846, 0.2099], ["O", 0.5963, 0.5169, 0.1088], ["O", 0.6084, 0.0226, 0.4744], ["Zr", 0.1175, 0.432, 0.5484], ["Zr", 0.2112, 0.2255, 0.3576], ["Zr", 0.3961, 0.485, 0.2128], ["O", 0.613, 0.8447, 0.8501], ["O", 0.2564, 0.595, 0.1314], ["O", 0.4687, 0.8676, 0.0787], ["O", 0.953, 0.7302, 0.6775], ["O", 0.6284, 0.0427, 0.0303], ["O", 0.4648, 0.4012, 0.7789], ["O", 0.1601, 0.8214, 0.0423], ["Zr", 0.7095, 0.4133, 0.237], ["La", 0.7698, 0.6425, 0.0747], ["O", 0.4324, 0.216, 0.6519], ["O", 0.0459, 0.334, 0.4069], ["Zr", 0.1113, 0.2962, 0.84], ["O", 0.9243, 0.436, 0.5847], ["O", 0.1317, 0.102, 0.4653], ["Zr", 0.2981, 0.5237, 0.7789], ["Zr", 0.6141, 0.9217, 0.1782], ["O", 0.0735, 0.2093, 0.6828], ["O", 0.0195, 0.9461, 0.5967], ["O", 0.4584, 0.7878, 0.5179], ["O", 0.3799, 0.6445, 0.3373], ["Zr", 0.8671, 0.3102, 0.4709], ["Zr", 0.4344, 0.9557, 0.4464], ["O", 0.0811, 0.937, 0.2575], ["O", 0.6562, 0.2597, 0.4782], ["O", 0.9396, 0.3772, 0.8652], ["Zr", 0.7854, 0.3013, 0.9148], ["La", 0.5404, 0.7133, 0.6995], ["Zr", 0.5203, 0.1914, 0.0923], ["O", 0.2891, 0.9195, 0.3502], ["O", 0.8119, 0.154, 0.8173], ["Zr", 0.4783, 0.953, 0.9177], ["O", 0.1688, 0.6336, 0.8648], ["La", 0.9226, 0.5542, 0.7726], ["Zr", 0.1152, 0.9299, 0.4319], ["O", 0.4284, 0.3661, 0.0797], ["La", 0.645, 0.1193, 0.6449], ["O", 0.7284, 0.6752, 0.2888], ["Zr", 0.9534, 0.1846, 0.1485], ["La", 0.4629, 0.3748, 0.4996], ["O", 0.5253, 0.0701, 0.24], ["Zr", 0.5321, 0.4611, 0.9455], ["La", 0.1665, 0.0273, 0.9859], ["O", 0.8402, 0.2226, 0.305], ["La", 0.802, 0.9552, 0.914], ["Zr", 0.857, 0.8316, 0.5751], ["Zr", 0.3056, 0.6547, 0.5078], ["O", 0.2967, 0.4965, 0.5965], ["O", 0.0204, 0.9811, 0.8358], ["O", 0.9346, 0.6584, 0.9476], ["O", 0.6012, 0.2692, 0.2346], ["Zr", 0.5809, 0.6741, 0.402], ["O", 0.1182, 0.4508, 0.7309], ["O", 0.5145, 0.5739, 0.541], ["Zr", 0.1065, 0.6658, 0.0305], ["O", 0.5497, 0.4886, 0.325], ["O", 0.7629, 0.9888, 0.2778], ["O", 0.5872, 0.274, 0.9361], ["O", 0.1825, 0.7875, 0.5209], ["La", 0.9301, 0.595, 0.3468], ["O", 0.9348, 0.8325, 0.4058], ["O", 0.2664, 0.3701, 0.8888], ["O", 0.2511, 0.1569, 0.8025], ["O", 0.712, 0.7297, 0.5404], ["O", 0.7918, 0.9567, 0.6884], ["O", 0.0457, 0.2084, 0.9843], ["O", 0.3186, 0.9763, 0.5956], ["Zr", 0.9169, 0.8813, 0.2227], ["O", 0.3682, 0.1363, 0.4309], ["O", 0.7836, 0.4495, 0.3919], ["O", 0.3265, 0.6875, 0.6898], ["O", 0.9358, 0.0242, 0.0925], ["O", 0.1306, 0.5729, 0.4506]]}, "run_times": ["r²SCAN and HSE06 on the channel's crystal in our DFT code (8 atoms): 322 s on 16 vCPUs (Intel Xeon).", "melt, quench and vibrations of the glass with PET-MAD, 6 runs (97 atoms): 1,274 to 2,112 s each on 4 vCPUs (AMD EPYC, Intel Xeon).", "r²SCAN relaxation of the glass in our DFT code, 6 runs (97 atoms): 145 to 419 s each on 16 vCPUs (AMD EPYC).", "levels of the glass in our DFT code, once with HSE06 and twice with dielectric-dependent PBE0, 6 runs (97 atoms): 240 to 477 s each on 16 vCPUs (AMD EPYC, Intel Xeon).", "melt and quench of the insulator on the channel with PET-MAD, 10 runs (234 atoms): 536 to 1,420 s each on 16 vCPUs (AMD EPYC, Intel Xeon).", "r²SCAN relaxation of the stack in our DFT code, 10 runs (234 atoms): 281 to 722 s each on 16 vCPUs (AMD EPYC, Intel Xeon)."]}